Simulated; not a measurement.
{"formula": "Ba2GeSb4S10", "space_group": "P4_2/mbc", "property": "point defect", "of": {"defect": "Sb on Ge's site"}, "method": {"name": "HSE06 supercell at one k-point, with the atoms held where r²SCAN+rVV10 left them after a search in PBEsol, and corrected for its size", "program": "VASP 6.6.1, with our DFT code for the band gap and the permittivities, and pydefect 0.10.1 for the correction"}, "notes": ["Charges from +1 to −1 were calculated, in a supercell of 68 atoms whose images lie 11.4 Å apart. There, at one mean-value k-point, away from Γ, VASP relaxed eleven defect structures with PBEsol, and then, with r²SCAN+rVV10, the best at each charge that the defect held. A relaxation stops, often at its first step in the second functional, once it is predicted to gain under 4 meV more in the first or 8 meV in the second, and that gain is counted. One that runs out of steps may have up to 50 meV left. The size correction (after Kumagai and Oba) uses a static permittivity of 18 to 26 by axis.", "VASP then ran HSE06 on three of the defect's structures and on the perfect cell, with the atoms held. Those are the states that were stable in r²SCAN or might become so, and the hybrid hasn't tested any other charge. The valence-band top is the perfect cell's highest level, moved by r²SCAN's step from its k-point to the true top, and the gap of 1.9 eV is HSE06's by our DFT code. These values leave out spin–orbit coupling, which hardly changes the ground state's gap.", "Only the nearest neighbours are listed, so longer bonds may be left out.", "The remaining notes are on the crystal's structure and ground state.", "The gap in r²SCAN+rVV10 is typically 20 to 30% too narrow, by our tests."], "values": {"host_band_gap_eV": 1.85, "stable_charges": [1, -1], "transition_levels": [{"charges": "+1/-1", "above_valence_band_eV": 1.32, "below_conduction_band_eV": 0.54}]}, "structure": {"cell": {"a": 11.393, "c": 13.569}, "sites": [["Ba", "8g", 0.2334, 0.7334, 0.25], ["Ge", "4b", 0, 0, 0.25], ["Sb", "8h", 0.039, 0.845, 0], ["Sb", "8h", 0.1309, 0.4126, 0], ["S", "8h", 0.2306, 0.7437, 0], ["S", "16i", 0.0192, 0.1531, 0.3492], ["S", "16i", 0.021, 0.3185, 0.1335]], "relaxed_in": "r²SCAN+rVV10", "starting_structure": "a measured one from the Crystallography Open Database"}, "ground_state": {"method": "r²SCAN+rVV10", "program": "our DFT code", "energy_above_hull_meV_per_atom": 0, "magnetic_order": "none"}, "notes_on_the_results": {"notes": ["As the Fermi level rises through the gap, the defect's charge goes from +1 to −1. (+1/−1) lies 1.32 eV above the valence-band top and 0.54 eV below the conduction-band bottom. It takes more than one electron at once (negative U), and there the charge 0 lies 0.24 eV higher.", "Counting from the valence-band top, the study from r²SCAN+rVV10's energies, in the same gap, has (+1/−1) at 1.19 eV.", "At a charge of +1, it has 4 S at 2.34 Å, where Ge had 4 S at 2.21 Å. At a charge of −1, it has 4 S at 2.48 to 2.75 Å, where Ge had 4 S at 2.21 Å."], "on_the_method": {"known_error": "This sort of defect wasn't checked systematically, but donors' levels deeper than 0.1 eV were 0.3 eV from measured ones on average, and anion vacancies' 0.5 eV."}}, "run_times": {"this_property": ["Our DFT code, r²SCAN single point, 2 runs (68 atoms): 13 s (8 k-points) and 27 s (36 k-points) on 16 vCPUs (AMD EPYC).", "Our DFT code, r²SCAN single point with band energies, 3 runs (68 atoms): from 19 s (8 k-points, bands at 3 k-points) to 44 s (8 k-points, bands at 21 k-points) on 16 vCPUs (AMD EPYC), summing to 94 s.", "Our DFT code, HSE06 single point (68 atoms, 2 k-points): 6.5 min on 32 vCPUs (AMD EPYC).", "Our DFT code, r²SCAN DFPT Γ-point phonons, permittivity and Born charges with their ground state (68 atoms, 3×3×3 k-mesh, further k-points of its own for the field's response): 12 min on 16 vCPUs (AMD EPYC).", "pydefect, finite-size charge corrections, 12 runs: 2 to 6 s each on 4 vCPUs (Intel Xeon), summing to 37 s.", "Its runs, timed or not, include those on the perfect crystal, and the semilocal search for the defect's structures."]}}